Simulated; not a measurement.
{"property": "binding of a point defect to a dislocation", "host": "Si", "host_structure": "diamond-cubic", "dislocation": "perfect 60° dislocation", "burgers_vector": "1/2⟨110⟩, 3.85 Å long", "line": "⟨110⟩", "glide_plane": "{111}", "form": "glide set, with a 5/7 ring and its core atoms paired along the line (rings as seen along the line)", "defect": "interstitial Ge", "series": ["Interstitials at the perfect 60° dislocation (glide set) in Si, by defect", "Interstitial Ge at the dislocations of Si, by dislocation", "Interstitial Ge at the perfect 60° dislocation (glide set) in diamond-cubic elements, by host"], "definition": "The defect's energy in the perfect crystal less that at its best place found at the core, each over the same cell without it, so that a positive value means attraction. The defect is defined by the atoms added and removed, and may take any shape. The main value has the Fermi level at the middle of each method's own gap, and on each side the charge that HSE06 makes stable there, among those found. The cores' own bands keep their filling.", "cell": "A periodic cell of 576 atoms, 15.4 Å long along the line, has two straight dislocations of opposite sign. Each lies 18 Å from the nearest other, and the cell was strained to cancel its mean stress, except along the line. They were begun undissociated, and the cell is too small for widely split partials. One dislocation takes the defect.", "method": "Plane-wave PAW DFT in our DFT code, at 0 K, with no vibrations or spin–orbit coupling. Every run has a cutoff of 330 eV (the middle of its fade, and below the program's default for many elements) and Gaussian smearing of 0.01 eV. r²SCAN relaxed the structures, at its own lattice. The values in HSE06 and a dielectric-dependent r²SCAN hybrid (8.5% exact exchange, which is 1/ε∞ in r²SCAN) are single points on those. Each supercell's energy follows our DFT code's search for lower electronic states, magnetic ones included. The reference is a perfect supercell of 576 atoms with the same length along the line. Forces are under 0.02 eV/Å, at the k-point (¼, ¼, ¼). Charged cells have Kumagai and Oba's correction, with r²SCAN's static permittivity (a mean of 11.7), and the two cells are aligned by the potential at the atoms farthest from the cores. A charge counts only where our own test finds its carriers bound to the defect, and not spread through the cell or along a core. A carrier that only a hybrid's own relaxation would trap is missed.", "search": "At the core the learned potential PET-MAD made 96 relaxations, from unlike hollows and other places and from random leaps. At each charge of the main search another learned potential relaxed 76 starts. In 48 more in all, the interstitial had changed places with a near atom. DFT relaxed 6 structures: the lowest of those, and at other charges its own lowest. The perfect crystal was searched likewise, with 27 in DFT.", "known_errors": "This kind of calculation missed its small check against measurements. In Si, r²SCAN binds neutral O 44% and neutral B 90% more strongly than measured, and neutral Au 53% more weakly, though measurements average over sites. A weaker check of sites, mostly against images of nitride alloys, passed with 9 of 10: in eight cases in GaN, AlN and diamond (four from one experiment) r²SCAN puts the solute on the observed side of the core, as its size alone would, and in GaN it picks the dislocation that gathers more Al, but not the one that gathers more Mg. Binding energies in other hosts, and the charge levels, are unchecked. In 15 repeats, a cell with 1.8 times the atoms changed r²SCAN's binding by 0.025 eV (3%) on average, and by up to 0.08 eV (20%) for a charged dopant in GaAs. In 5, a longer line changed it by 0.016 eV (1%) on average. In 29 random cases, two searches from different seeds, one twice as wide and neither with exchanges of atoms, gave main values within 0.05 eV in 25. For a vacancy and an interstitial in SiC they differed by 0.6 and 0.7 eV (19 and 66%). In 6 cases the energy at some charge differed by over 0.1 eV, so the other charges and the levels are less sure. On 67 bindings in 14 semiconductors, r²SCAN in VASP differed by 0.024 eV (2%) on average, and at most by 0.18 eV (43%), for Cu in InP. That leaves out five in which VASP ended in another spin state, and those in which it gave no value. In 58 tests of r²SCAN, PBEsol and RPBE on small cells, these settings gave forces within 0.5% of those at 600 eV with the default cores.", "doubts": ["Some of these results are doubtful; see the notes after them."], "charge": {"at_the_core": 0, "in_the_perfect_crystal": 2}, "binding_energy_eV": {"r²SCAN": 2.41, "HSE06": 2.32, "dielectric-dependent r²SCAN hybrid": 2.46}, "agreement": "All find attraction. They span 0.14 eV, or 6% of their mean size.", "second_code": {"about": "r²SCAN single points on the same structures and k-points, in VASP at 520 eV with its own PAW files and from the same starting moments, with the charge 0 on both sides.", "binding_eV": {"VASP": 2.54, "our DFT code": 2.52}}, "by_charge": {"+2": {"r²SCAN at the core": "leaves holes in a band", "r²SCAN in the perfect crystal": "5 Si at 2.40–2.81 Å, 0.0 μB"}, "+1": {"r²SCAN at the core": "not calculated", "r²SCAN in the perfect crystal": "4 Si at 2.39–2.43 Å, 1.0 μB"}, "0": {"r²SCAN at the core": "5 Si at 2.39–2.97 Å, 0.0 μB", "r²SCAN in the perfect crystal": "7 Si at 2.37–2.89 Å, 0.0 μB", "binding_eV": {"r²SCAN": 2.52, "HSE06": 2.43}}, "−1": {"r²SCAN at the core": "not calculated", "r²SCAN in the perfect crystal": "5 Si at 2.33–2.83 Å, 1.0 μB"}, "−2": {"r²SCAN at the core": "leaves electrons in a band", "r²SCAN in the perfect crystal": "4 Si at 2.39–2.40 Å, 0.0 μB, and metastable, as freeing carriers to a band gains 0.23 eV"}}, "charge_levels": {"about": "Transitions between the charges that count, in eV above the perfect crystal's valence edge, so with no shallow, hydrogen-like ones. HSE06 has only the charges that r²SCAN makes stable, or nearly so, in or near its gap, at the core or in the crystal. The core's are given only within the window in which the clean core stays neutral, as judged by the clean array's bands and by opening a bond to trap two carriers.", "r²SCAN": {"crystal's_gap": 0.77, "in_the_perfect_crystal": {"+2/0": 0.44}, "window": [0.21, 0.34], "at_the_core": "none found", "binding_eV_with_the_Fermi_level_at_the_window's_ends": [2.06, 2.32]}, "HSE06": {"crystal's_gap": 1.15, "in_the_perfect_crystal": {"+2/0": 0.63}, "window": [0.23, 0.73], "at_the_core": "none found", "binding_eV_with_the_Fermi_level_at_the_window's_ends": [1.63, 2.43]}}, "by_place": {"about": "r²SCAN's binding at each unlike place that it relaxed, with the charge 0 there and in the perfect crystal.", "columns": ["x from the core's middle (Å)", "y", "the clean site's volume (% over the crystal's)", "nearest atoms", "binding (eV)"], "rows": [[-1.2, 0.2, 2.4, "5 Si at 2.39–2.97 Å", 2.52], [-0.5, 0.3, 2.5, "4 Si at 2.41–2.76 Å", 2.46], [-0.2, -0.8, 2.9, "5 Si at 2.41–3.01 Å", 2.34], [-0.5, 0.4, 1.0, "4 Si at 2.33–2.42 Å", 2.12]]}, "structures_in_r²SCAN": {"about": "Of the main states. Atoms are given in Å from the guest, with z along the line, and at the core y normal to {111}. The crystal's nearest neighbours are 2.36 Å apart. An interstitial's clean site is the six nearest atoms of the clean cell. A Löwdin charge depends on its basis, and suits only a comparison of the two places.", "clean_core": {"period_ang": 7.7, "in_7.70_ang_of_line": {"rings_of_3_4_5_or_7_atoms": {"5": 5, "7": 6}, "atoms_without_their_four_usual_neighbours": {}}, "shortest_and_longest_bonds_ang": {"Si–Si": [2.28, 2.54]}, "least_and_greatest_bond_angle_deg": [91, 138]}, "at_the_core": {"ang_from_the_core's_middle": 1.3, "side": "level with its middle", "clean_site's_Voronoi_volume_percent_over_the_crystal's": 2.4, "electron's_potential_energy_at_the_clean_site_over_the_far_atoms'_eV": 0.02, "nearest_atoms": "5 Si at 2.39–2.97 Å", "host_atoms_that_moved_over_0.3_bonds": 1, "Lowdin_charge_e": -0.13, "moment_added_to_the_cell_muB": 0.0, "atoms": ["Ge 0.00 0.00 0.00", "Si -0.91 -1.22 1.84", "Si 0.22 2.29 0.85", "Si -2.35 0.13 -0.75", "Si 0.90 -0.22 2.73", "Si -1.22 -0.88 -2.56", "Si 0.65 0.33 -3.16", "Si 2.76 0.08 -1.99", "Si -0.80 3.27 -1.00", "Si 3.05 0.03 2.04", "Si 3.64 -0.92 -0.03", "Si -2.90 2.37 -0.99", "Si 2.36 3.09 0.48", "Si -0.52 -3.48 1.71", "Si -0.60 -3.19 -2.22", "Si 0.24 2.58 -2.97", "Si 0.72 -3.95 -0.25", "Si -2.39 -0.20 3.34"]}, "in_the_perfect_crystal": {"nearest_atoms": "5 Si at 2.40–2.81 Å", "host_atoms_that_moved_over_0.3_bonds": 1, "Lowdin_charge_e": -0.04, "moment_added_to_the_cell_muB": 0.0, "charge_correction_eV": 0.24, "atoms": ["Ge 0.00 0.00 0.00", "Si 1.12 -0.87 -1.93", "Si -0.03 2.39 0.06", "Si -2.33 -0.82 -0.01", "Si 1.18 -0.82 2.01", "Si -1.14 -1.63 1.99", "Si -0.03 -0.04 -3.81", "Si -1.15 3.11 -1.88", "Si 2.21 3.11 0.06", "Si 3.32 -0.04 -1.88", "Si 1.09 -3.21 -1.88", "Si -1.15 3.12 1.99", "Si -3.43 -0.01 -1.95", "Si 3.41 -0.02 1.99", "Si -0.01 -0.02 3.96", "Si -3.42 -0.02 1.99", "Si -2.29 -3.24 0.03", "Si 1.12 -3.24 1.99"]}}, "notes_on_the_results": {"doubts": ["In r²SCAN the clean cell would itself take up charge at that Fermi level, so the neutral line isn't the true reference there."]}, "run_times": ["r²SCAN relaxation of the host alone in the dipole's cell, with a search for lower electronic states, in our DFT code (576 atoms): 521 s on 32 vCPUs (Intel Xeon).", "a search of a defect's sites and shapes, with the learned potential PET-MAD, 2 runs (576 atoms): 484 to 494 s each on 16 vCPUs (AMD EPYC).", "r²SCAN relaxation of the defect in the dipole's cell, with a search for lower electronic states, in our DFT code, 6 runs (577 atoms): 30 to 49 s each on one H100.", "relaxations with a learned potential, and not DFT, 13 runs (577 atoms): 5 to 15 s each on one shared H100.", "r²SCAN relaxation of the host after the guest has left, in the dipole's cell, with a search for lower electronic states, in our DFT code (576 atoms): 27 s on one H100.", "HSE06 single point of the defect in the dipole's cell, with a search for lower electronic states, in our DFT code (577 atoms): 47 s on one H100.", "HSE06 single point of the host alone in the dipole's cell, with a search for lower electronic states, in our DFT code (576 atoms): 46 s on one H200.", "r²SCAN relaxation of carriers that the clean core traps, in the dipole's cell, with a search for lower electronic states, in our DFT code, 2 runs (576 atoms): 480 to 506 s each on 32 vCPUs (AMD EPYC).", "dielectric-dependent r²SCAN hybrid single point of the defect in the dipole's cell, with a search for lower electronic states, in our DFT code (577 atoms): 63 s on one H100.", "dielectric-dependent r²SCAN hybrid single point of the host alone in the dipole's cell, with a search for lower electronic states, in our DFT code (576 atoms): 60 s on one H200.", "r²SCAN relaxation of the host alone in the perfect supercell, with a search for lower electronic states, in our DFT code (576 atoms): 321 s on 32 vCPUs (AMD EPYC).", "r²SCAN relaxation of the defect in the perfect supercell, with a search for lower electronic states, in our DFT code, 27 runs (577 atoms): 28 to 135 s each on one H100.", "HSE06 single point of the defect in the perfect supercell, with a search for lower electronic states, in our DFT code, 5 runs (577 atoms): 47 to 461 s each on one H100.", "HSE06 single point of the host alone in the perfect supercell, with a search for lower electronic states, in our DFT code (576 atoms): 47 s on one H100.", "dielectric-dependent r²SCAN hybrid single point of the defect in the perfect supercell, with a search for lower electronic states, in our DFT code (577 atoms): 61 s on one H100.", "dielectric-dependent r²SCAN hybrid single point of the host alone in the perfect supercell, with a search for lower electronic states, in our DFT code (576 atoms): 56 s on one H200."]}